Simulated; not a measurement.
{"fragment": "Al(Me-amd)(CH3)", "formula": "AlC5H12N2", "abbreviations": {"Me-amd": "N,N'-dimethylacetamidinate, C4H9N2"}, "face": "Ni₂Al₃(10-11)", "about": "Part of a network of reactions for the thermal atomic layer deposition of Ni2Al3 on itself. The slab was cut from the crystal at rev-vdW-DF2's lattice (a = 4.023, c = 4.895 Å), and is 8.5 Å thick, with its lowest 56% of atoms held and Al outermost. In rev-vdW-DF2 it had the lowest surface energy of 27 endings of 9 low-index faces that aren't polar, each in its smallest cell, at chemical potentials midway between those of the film's equilibria with its two neighbouring solids. In rev-vdW-DF2's tests of this slab with Cl, CO and an adatom, a finer k-mesh than the energies' moved an energy of adsorption by up to 0.01 eV (0.9%), a wider cell (where the site was the same) by 0.01 eV (0.9%), and more held layers by 0.04 eV (2.9%), where the percentages are of those energies' mean size.", "method": "Plane-wave PAW DFT. rev-vdW-DF2 made the structures and vibrations, from starts that learned potentials proposed, and r²SCAN+rVV10, optB88-vdW and RPBE are single points on those structures. optB88-vdW is close kin to rev-vdW-DF2, so their agreement shows little, and RPBE has no dispersion, so it binds large fragments too weakly. A star marks what is adsorbed. Each fragment is alone in its cell on a clean face, where a film that grows is crowded and rough. Energies are electronic, with no zero-point energy unless they say so. The slab is Al60Ni30, with its lowest 50 atoms held, in a cell of 1.21 nm² by 27.5 Å, with a dipole correction. Its k-mesh is 2×2 shifted for structures and 3×3 for energies, which are extrapolated from a Gaussian smearing of 0.2 eV. Each energy had a search for lower electronic states. rev-vdW-DF2's also tested for a magnet, and the other methods have spin only where it found one. Free molecules and solids were relaxed in rev-vdW-DF2 too, in cells and meshes of their own, and each method has one cutoff for them and the slab. Atoms count as bonded within 1.22 times the sum of their covalent radii plus 0.1 Å, and hollows of different stacking aren't told apart. Wavenumbers are with the slab held still, so by the reduced mass the stretch of a bond to one of its atoms is too low, by up to about half where that atom is much the lighter.", "search": "The learned potential PET-MAD relaxed 112 starts, which were made by docking it at random sites. It then tried 96 changes to the lowest. Another learned potential relaxed 144 more starts. DFT relaxed 5 of the proposed structures.", "known_errors": ["Against 9 binding energies of H, O and small molecules on Ru, Rh and Ir, derived from measurements, the mean absolute error was 0.33 eV (29% of the mean size) in rev-vdW-DF2, 0.49 (43%) in r²SCAN+rVV10, 0.33 (29%) in optB88-vdW and 0.29 (25%) in RPBE. In rev-vdW-DF2, all of them were too strong. RPBE's error is mostly that of NH₃ and two alkanes, which it binds too weakly or not at all. In rev-vdW-DF2, 7 differences between them of over 0.2 eV (0.61 on average) were 25% off, and 100% had the right sign. So rev-vdW-DF2 missed our pass mark (0.2 eV and 25%, with differences under 50% off and 85% right in sign). Trends between faces are barely tested. No measured case had a halogen, a precursor or a large ligand, or was on Mo or a compound.", "In all 26 whole reactions that were checked against tabulated enthalpies (of metal halides, carbonyls and RuO₄), all four methods put the way from the gaseous precursor to the film too far uphill, by a mean 1.6 to 1.9 eV a molecule (47% to 57% of the mean size). Their spread doesn't show this error, and how it's shared among the steps is unknown.", "A random 75 early fragments were searched again, about three times as hard and from another seed. In rev-vdW-DF2 that found a state over 0.1 eV lower (3% of a mean formation energy) in 6 of them, by at most 0.8 eV. The larger ones among them had had about 50 to 65 starts on PET-MAD, where later ones have 112."], "first_starts_that_became_something_else_on_PET-MAD": {"Al(CH3)* + Me-amd*": 1, "Al(CH3CNCH3)(CH3N)(CH3)*": 1}, "formation_energy_eV": {"reaction": "Al(solid) + 5 CH4(g) + 2 NH3(g) → Al(Me-amd)(CH3)* + 7 H2(g)", "rev-vdW-DF2": 1.79, "r²SCAN+rVV10": 2.32, "optB88-vdW": 1.41, "RPBE": 4.19, "range": "2.78 eV, 115% of their mean size (0.91 eV without RPBE)", "signs": "agree"}, "in_rev-vdW-DF2": {"bonded": "Al to 3 Al; N to 1 Al (×2); C to 1 Al", "bonds_to_the_slab_Å": {"Al1–Al(s)": [2.56, 3.07, 3.07], "N10–Al(s)": [1.99], "C11–Al(s)": [2.05], "N16–Al(s)": [1.99]}, "own_bonds_Å": {"Al1–C2": 1.97, "Al1–N10": 1.97, "C6–N10": 1.48, "Al1–C11": 2.51, "N10–C11": 1.55, "C11–C12": 1.52, "Al1–N16": 1.97, "C11–N16": 1.55, "N16–C17": 1.47}, "bader_charge_e": "not given, as its basins were doubtful", "work_function_eV": {"clean": 3.87, "with_it": 3.56}, "largest_move_of_a_slab_atom_Å": 0.32, "poses_and_their_eV_above_it_on_the_structures_mesh": [["Al to 3 Al; N to 1 Al (×2); C to 1 Al", 0.0], ["Al to 3 Al; N to 1 Al (×2); C to 1 Al", 0.09], ["Al to 4 Al; N to 1 Al; C to 1 Al; N to 2 Al", 0.39], ["Al to 3 Al; N to 1 Al (×2); C to 1 Al", 0.54]], "structure_Å": "Al1 0.00 0.00 2.33; C2 0.42 0.70 4.12; H3 1.51 0.79 4.27; H4 -0.01 1.70 4.27; H5 0.03 0.05 4.92; C6 -2.89 -0.39 3.01; H7 -3.82 -0.94 2.78; H8 -2.59 -0.61 4.05; H9 -3.12 0.69 2.95; N10 -1.82 -0.68 2.03; C11 -1.28 -2.14 1.98; C12 -1.79 -2.99 3.13; H13 -1.55 -2.59 4.13; H14 -2.88 -3.10 3.06; H15 -1.37 -4.00 3.06; N16 0.26 -1.93 2.04; C17 1.03 -2.73 3.01; H18 0.69 -2.57 4.05; H19 0.98 -3.81 2.78; H20 2.08 -2.42 2.95; Al(s) 0.45 0.75 -0.07; Al(s) -2.21 -0.02 0.19; Al(s) 1.03 -1.96 0.20; Al(s) -1.70 -2.85 0.11"}, "run_times": ["a search for a fragment's poses with the learned potential PET-MAD (110 atoms): 1,095 s on 16 vCPUs (AMD EPYC).", "relaxations with a learned potential, and not DFT (110 atoms): 10 s on one shared H100.", "rev-vdW-DF2 relaxation of a slab, 6 runs (90 to 110 atoms): 31 to 298 s each on 16 vCPUs (AMD EPYC, Intel Xeon).", "rev-vdW-DF2 single point on a slab, with a search for lower electronic states, 3 runs (90 to 110 atoms): 22 to 587 s each on 16 vCPUs (AMD EPYC, Intel Xeon).", "r²SCAN+rVV10 single point on a slab, with a search for lower electronic states, 2 runs (90 to 110 atoms): 209 to 212 s each on 16 vCPUs (Intel Xeon).", "optB88-vdW single point on a slab, with a search for lower electronic states, 2 runs (90 to 110 atoms): 97 to 123 s each on 16 vCPUs (Intel Xeon).", "RPBE single point on a slab, with a search for lower electronic states, 2 runs (90 to 110 atoms): 62 to 205 s each on 16 vCPUs (Intel Xeon).", "rev-vdW-DF2 force constants of an adsorbate by finite differences in the DFT code, 4 runs (110 atoms): 443 to 667 s each on 16 vCPUs (AMD EPYC)."]}